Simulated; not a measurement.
{"formula": "Ni12CuSb3", "space_group": "P4/mmm", "property": "plasma frequency and Fermi velocity", "method": {"name": "r²SCAN", "program": "The DFT code and BoltzTraP2 26.3.1", "known_error": "In our tests on 28 metals, its plasma frequencies missed the measured ones by 13% in the median and were mostly too high, most of all in the magnets Fe and FeSn, at 1.7 and 2.6 times the measured."}, "notes": ["BoltzTraP2 interpolated the bands from 693 irreducible k-points. The sums over the Fermi surface are at 300 K, without spin–orbit coupling. The plasma frequency is Drude's, unscreened. All electrons are taken to have one mean free path λ, which isn't calculated. Correlations that make electrons heavier are left out.", "These are the figures of the magnetic order that is given, and can change much with that order.", "The remaining notes are on the crystal's structure and ground state.", "r²SCAN can give a metal moments that are too large, or that the real one lacks, and can choose the wrong order."], "caution": "The crystal's structure or ground state is in some doubt; see the notes after the results.", "structure": {"cell": {"a": 3.672, "c": 14.361}, "sites": [["Ni", "1a", 0, 0, 0], ["Ni", "1b", 0, 0, 0.5], ["Ni", "2g", 0, 0, 0.2476], ["Ni", "4i", 0, 0.5, 0.1138], ["Ni", "4i", 0, 0.5, 0.3718], ["Cu", "1c", 0.5, 0.5, 0], ["Sb", "1d", 0.5, 0.5, 0.5], ["Sb", "2h", 0.5, 0.5, 0.2383]], "relaxed_in": "r²SCAN", "starting_structure": "a calculated one from the Alexandria database"}, "values": {"plasma_frequency_eV": 2.24, "rms_fermi_velocity_1e5_m_per_s": 2.59, "resistivity_times_mean_free_path_1e-16_ohm_m2": 27.9, "lowest_plasma_frequency_eV": 1.77, "highest_plasma_frequency_eV": 2.44, "resistivity_times_mean_free_path_along_best_axis_1e-16_ohm_m2": 22.8, "resistivity_times_mean_free_path_along_worst_axis_1e-16_ohm_m2": 51.3, "spin_polarisation_of_current_percent": 30}, "ground_state": {"method": "r²SCAN", "program": "dft", "energy_above_hull_meV_per_atom": 34, "magnetic_order": "ferromagnetic", "kind_of_order_is_decided_in_this_method": false}, "notes_on_the_results": {"notes": ["The plasma frequency is 2.44 eV in the ab plane and 1.77 along c, with a root mean square of 2.24.", "The resistivity times λ is 22.8 × 10⁻¹⁶ Ω m² in the ab plane and 51.3 along c, with a harmonic mean of 27.9.", "The mean plasma frequency is 1.81 eV for the majority spin and 1.32 eV for the minority spin, which add in squares. In these sums the two spins have 0.14 and 0.21 states per eV and atom, with root-mean-square velocities of 3.32 and 1.97 × 10⁵ m/s. With one relaxation time, the current's spin polarisation is 30%, in favour of the majority spin.", "The remaining notes are on the crystal's structure and ground state.", "The magnetic order is undecided, since the lowest states are too close to rank with confidence."]}, "run_times": {"this_property": ["r²SCAN single point with band energies, 12 runs (16 atoms, 1,296 k-points, spin-polarised): from 55 s to 3.5 min (both of those: bands at 160 k-points) on 16 vCPUs, summing to 25 min.", "BoltzTraP2, band interpolation and Boltzmann transport, 4 runs (16 atoms, 25 bands): from 5 s (56 irreducible k-points) to 11 s (693 irreducible k-points) on 4 vCPUs (AMD EPYC), summing to 29 s.", "Together these used 6.8 vCPU-hours."]}}